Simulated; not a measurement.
{"formula": "Sc4HfN4", "space_group": "R-3m", "property": "phonon-limited electrical resistivity", "method": {"name": "Harmonic phonons and their coupling to the electrons by linear response in r²SCAN, without spin–orbit coupling, and then the Boltzmann equation, whose result our own script scales to the converged plasma energy", "program": "dft", "known_error": "In our tests it gave 0.35 to 1.6 times the measured resistivities of 37 compounds, and typically 0.85 times."}, "notes": ["The mesh of phonons stands for a supercell 13 Å wide. The electrons' smearing of 0.4 eV, with which the phonons were calculated, can hide a weak charge-density wave. For the sums over the Fermi surface, the phonons and their coupling were interpolated onto a much denser mesh.", "The resistivity that is given without an axis is the inverse of the conductivity's mean over directions, the mean free path is a mean too, and the plasma energy a root mean square.", "In our tests on 20 superconductors, λ in r²SCAN was typically 1.5 times the value inferred from experiment."], "caution": "Some of these results are doubtful; see the notes after them.", "structure": {"cell": {"a": 3.2, "c": 39.372}, "sites": [["Sc", "6c", 0, 0, 0.204], ["Sc", "6c", 0, 0, 0.3995], ["Hf", "3a", 0, 0, 0], ["N", "6c", 0, 0, 0.0999], ["N", "6c", 0, 0, 0.3012]], "relaxed_in": "r²SCAN", "starting_structure": "a calculated one, made by putting other elements into a structure from the Materials Project or the Crystallography Open Database and relaxing it with the learned potential PET-OMat"}, "values": {"resistivity_300K_microohm_cm": 28, "resistivity_by_axis_300K_microohm_cm": {"a": 21, "c": 100}, "resistivity_rise_300K_percent_per_K": 0.47, "resistivity_77K_microohm_cm": 1.5, "resistivity_of_8nm_wire_along_best_of_three_axes_300K_microohm_cm": 33, "current_weighted_mean_free_path_300K_nm": 6.4, "drude_lifetime_300K_fs": 13, "electronic_thermal_conductivity_by_wiedemann_franz_300K_W_per_m_K": 26, "plasma_energy_eV": 3.7, "plasma_energy_by_axis_eV": {"a": 4.3, "c": 1.9}, "root_mean_square_fermi_speed_1e6_m_per_s": 0.42, "states_of_both_spins_at_fermi_level_per_eV_per_atom": 0.37, "electron_phonon_coupling_lambda": 0.37, "transport_electron_phonon_coupling": 0.41, "phonon_energy_below_which_half_of_the_transport_coupling_lies_meV": 39, "phonon_energy_below_which_half_of_the_resistivity_at_77K_lies_meV": 24}, "ground_state": {"method": "r²SCAN", "program": "dft", "energy_above_hull_meV_per_atom": 47, "magnetic_order": "none"}, "notes_on_the_results": {"notes": ["In μΩ cm, the resistivity is 1207 times the transport coupling, λ_tr, over the square of the plasma energy in eV, times 0.79 for how fully 300 K excites the phonons, and times 0.97 for the rest: the current favours the states that scatter least, and the bands change within kT of the Fermi level. The rise with temperature and the value at 77 K are by Ziman's formula, which at 77 K lay 10 to 80% above the full Boltzmann equation in our tests.", "The wire is a square one along a, the best of three directions at right angles, whose walls scatter every electron diffusely. Wires in other directions may differ: in our two tests on cubic metals, they gave up to 7% more in NiAl, and about twice as much in ReO₃.", "The mean free path isn't scaled to the converged plasma energy, and its convergence with the mesh for the Fermi surface wasn't checked. With an eighth of the points on the mesh for the Fermi surface, the resistivity comes out within 1%, and the wire's differs by 1%. The full mesh's density of states is within 3% of the converged one. The phonons' own mesh wasn't refined. At q = (0, 0, 1.5) and q = (0.5, 0, 0.5) in the reciprocal axes of the cell that is given, where a distortion would double the primitive cell, the phonons are merely interpolated, so an instability there could be missed."]}, "run_times": {"this_property": ["r²SCAN single point (9 atoms, 100 k-points): 5 s on 4 vCPUs (Intel Xeon).", "r²SCAN relaxation (9 atoms, 361 k-points, 4 steps): 9 s on 4 vCPUs (Intel Xeon 6975P-C).", "r²SCAN single point (9 atoms, 675 k-points): 9 s on 4 vCPUs (Intel Xeon 6975P-C).", "r²SCAN DFPT electron–phonon coupling with its ground state, Boltzmann resistivity and Eliashberg equations (9 atoms, 432 k-points, 16-point q-mesh, 8,192-point fine k- and q-mesh): 23 min on 60 vCPUs (Intel Xeon).", "Together these used 23 vCPU-hours."]}}